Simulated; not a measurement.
{"formula": "MgCoNiSn", "space_group": "F-43m", "property": "Mössbauer parameters", "of": {"nucleus": "119Sn"}, "method": {"name": "r²SCAN", "program": "dft", "known_error": "In our tests its isomer shifts missed 27 measured ones by 0.12 mm/s on average, and its splittings were typically a quarter off, and too large for tin(II)."}, "notes": ["The parameters are for atoms at rest. Velocities are for the γ ray of 23.87 keV.", "The hyperfine field rests on the calculated magnetic order, leaves out its orbital and dipolar parts, and isn't given as a value. At Sb in Pd₂MnSb it was 15% too large (Phys. Rev. C 13, OSTI 7362589).", "The isomer shift is against CaSnO₃ or SnO₂, from the density at the nucleus by a straight line that is fitted to the measured shifts of 27 sites. How well it ranks similar crystals hasn't been tested.", "The values leave out spin–orbit coupling.", "The remaining notes are on the crystal's structure and ground state.", "r²SCAN puts the magnetic metals Cr, Fe and Co too low in energy beside many of their compounds, so one that has been made can seem unstable, most of all where that element is among its competing phases.", "r²SCAN can give a metal moments that are too large, or that the real one lacks, and can choose the wrong order."], "caution": "The crystal's structure or ground state is in some doubt; see the notes after the results.", "values": {"sites": {"Sn": {"isomer_shift_mm_per_s": 1.28, "quadrupole_splitting_mm_per_s": 0, "contact_hyperfine_field_T": null}}}, "structure": {"cell": {"a": 6.132}, "sites": [["Mg", "4a", 0, 0, 0], ["Co", "4c", 0.25, 0.25, 0.25], ["Ni", "4d", 0.75, 0.75, 0.75], ["Sn", "4b", 0.5, 0.5, 0.5]], "relaxed_in": "r²SCAN", "starting_structure": "a calculated one from the Open Quantum Materials Database"}, "ground_state": {"method": "r²SCAN", "program": "dft", "energy_above_hull_meV_per_atom": 80, "magnetic_order": "ferromagnetic", "kind_of_order_is_decided_in_this_method": false}, "notes_on_the_results": {"notes": ["At Sn the calculation gives a contact hyperfine field of +18.2 T, counted as positive along the crystal's net spin moment.", "By Löwdin's projections, Sn's valence shell holds 1.49 s and 3.65 p electrons. These counts move charge from anions to cations, so they compare only between sites with like neighbours, and to about 0.03 electron. In a few test crystals an s electron was worth about +3.6 mm/s of shift, and a p electron −0.4.", "The remaining notes are on the crystal's structure and ground state.", "The magnetic order is undecided, since the lowest states are too close to rank with confidence."]}, "run_times": {"this_property": ["r²SCAN single point with electric field gradients (4 atoms, 26×26×26 k-mesh, spin-polarised): 51 s on 16 vCPUs (AMD EPYC).", "r²SCAN single point with electric field gradients (4 atoms, 19×19×19 k-mesh, spin-polarised): 75 s on 4 vCPUs (AMD EPYC).", "r²SCAN single point (4 atoms, 16×16×16 k-mesh, spin-polarised): 84 s on 4 vCPUs (AMD EPYC).", "Together these used 24 vCPU-minutes."]}}